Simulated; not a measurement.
{"material": "amorphous SiO₂/largely crystalline HfO₂ with an oxide layer of 50% Ba and 50% Sr", "family": "dipole layers between amorphous silica and largely crystalline hafnia", "design": {"dopant": "Ba", "codopant": "Sr", "share": 50}, "added_cations_1e14_per_cm2": {"Ba": 3.63, "Sr": 3.63}, "method": "Learned potentials made this structure. NEP89 quenched the two films, and PET-MAD relaxed them, and then, with every mass set to 25 u, melted the middle of the stack at 5000 K, held it at 3200 K for 4.5 ps, cooled it to 1400 K in 9 ps and then to 100 K, and relaxed it. r²SCAN at 500 eV (PAW, Γ point, dipole correction) then relaxed it for up to 12 steps, towards 0.12 eV/Å. Atoms tagged 0 stayed where the potentials put them, and those tagged 2 moved as one body. The undoped stacks' and crystalline oxides' values were calculated beforehand in the DFT code, with the same PAW files. A threshold shift is the vacuum step of a blank, which is the same stack with a layer of HfO₂, less this stack's.", "check_against_measurements": "This method missed its check: for six elements, differences between mean shifts were 0.32 V off, where 0.25 was allowed and predicting no change gives 0.44. That supports a large change's direction, and not its size. The other quantities are unchecked. No measured shift was compared for Ba. Measured with Sr alone, in other stacks: the most negative of five caps of unknown dose (Kirsch et al., Applied Physics Letters, 2008), whose shifts were 0.25 to 0.6 V in size (Sivasubramani et al., VLSI Symposium 2007).", "limits": "There is no silicon channel, gate metal or fixed charge, and the layer was put at the interface by hand. The potentials have no explicit long-range electrostatics. PET-MAD's energies favour large dipoles more than r²SCAN's do, so it probably exaggerates differences between layers. The slab's free faces can set its gap. The melt's height is fixed by an assumed volume for each oxide, which the added thickness mostly repeats.", "note": "This is one small glass. Its step scatters from glass to glass by 0.6 to 1.2 V, depending on the layer, so only the mean of many is a prediction. A state's shares are as the DFT code divides it among the atoms, and another division would give other shares.", "zero_of_the_shifts": "The blank only adds HfO₂ to HfO₂, which should shift nothing, yet its vacuum step lies 0.26 ± 0.05 V from that of the stack with no layer, for an unknown cause. So the zero of these shifts is unsure by about that much, and those from the blank were mostly more negative than the measured ones.", "threshold_shift_of_all_cells_V": {"mean": -1.174, "standard_error": 0.09, "cells": 127, "mean_from_the_stack_with_no_layer": -0.912}, "r2SCAN": {"vacuum_step_hafnia_less_silica_eV": -1.688, "slab_gap_eV": 4.003, "highest_filled_state_shares": {"O": 0.92, "Si": 0.0, "Hf": 0.03, "Sr": 0.01, "Ba": 0.03}, "lowest_empty_state_shares": {"O": 0.4, "Si": 0.0, "Hf": 0.6, "Sr": 0.0, "Ba": 0.0}, "threshold_shift_V": -0.103, "largest_force_left_eV_per_angstrom": 0.103, "dopants": {"Ba": {"effective_coordination_number": 6.11, "oxygen_bond_angstrom": 2.733, "share_of_its_oxygens_on_Si": 0.65, "share_of_its_oxygens_on_Hf": 0.39}, "Sr": {"effective_coordination_number": 6.16, "oxygen_bond_angstrom": 2.6, "share_of_its_oxygens_on_Si": 0.45, "share_of_its_oxygens_on_Hf": 0.55}}, "Si_O_Si_bridges": 44, "oxygens_on_one_Si": 9, "O_O_bonds": 0}, "structure_from_the_learned_potentials": {"cell_angstrom": [10.5, 10.5, 30.0], "elements": "O O Si O Si O Si O O O O Si O Si O O Si O O O O O O Si O O O O Si O O O Si Si Si O O Si O O Si O Si O O Si Si O O Si O Si Si O Si Si O O O O O O O O O O O Si O O Si Si Hf O O Hf O Hf Hf O O O O O O Hf O Hf O O O O O Hf Hf O Hf Hf O O Hf Hf O O Hf Hf Hf O O Hf O Hf O O O O O O Hf Hf O O O Hf O Hf O O O O O O O O O O O O Hf O O O Hf Hf Sr Ba Ba Ba O O Sr Ba Sr O O O O O Sr O", "tags": "1110001100010010101011111100111101111010010011000101000010111001101101012222221122122222112122221221112112112121112222121212112111211111211211211111111111111111", "positions_angstrom": [[10.046, 0.87, 13.576], [4.177, 7.225, 11.963], [1.019, 5.838, 10.923], [10.055, 2.446, 9.293], [4.059, 4.326, 6.343], [10.076, 6.903, 8.135], [2.419, 0.182, 11.275], [5.47, 9.447, 11.859], [9.13, 8.247, 6.256], [6.52, 6.773, 8.098], [8.006, 0.011, 6.188], [4.459, 8.51, 11.0], [5.602, 4.932, 6.277], [1.937, 6.441, 6.035], [1.384, 7.172, 10.031], [5.473, 0.71, 6.926], [7.608, 1.948, 11.506], [7.048, 4.171, 8.33], [4.709, 4.931, 13.111], [9.766, 10.467, 8.041], [8.521, 0.912, 10.641], [5.309, 7.993, 9.785], [3.717, 0.972, 11.997], [3.419, 2.96, 8.719], [5.09, 5.062, 10.461], [10.279, 6.575, 11.796], [3.003, 5.303, 5.497], [2.064, 6.485, 7.66], [0.014, 9.864, 13.045], [8.473, 2.691, 12.682], [2.456, 5.428, 11.636], [0.022, 8.894, 14.322], [3.913, 1.186, 6.77], [8.998, 7.7, 11.605], [6.03, 3.914, 9.664], [4.82, 10.394, 14.171], [1.619, 10.082, 12.624], [9.46, 9.825, 6.551], [7.011, 3.225, 10.733], [7.665, 1.368, 8.383], [1.809, 9.397, 6.292], [8.048, 7.768, 10.219], [6.841, 5.403, 7.274], [6.835, 9.361, 8.302], [9.719, 9.179, 11.794], [0.805, 2.823, 10.34], [6.793, 7.977, 9.157], [0.389, 10.054, 5.767], [3.007, 0.001, 6.06], [5.106, 0.315, 12.662], [3.948, 2.685, 6.051], [4.117, 5.535, 11.769], [1.074, 7.456, 8.496], [0.328, 6.162, 5.73], [9.141, 1.09, 9.057], [9.542, 6.713, 6.608], [1.409, 1.028, 10.411], [3.537, 4.511, 7.824], [4.947, 2.794, 9.224], [6.371, 1.304, 12.38], [0.365, 4.516, 10.328], [3.166, 1.264, 8.215], [1.465, 8.93, 7.855], [0.594, 2.685, 11.999], [3.141, 9.364, 10.621], [2.218, 7.992, 5.53], [10.357, 3.591, 14.327], [2.991, 6.426, 16.64], [8.254, 5.712, 6.495], [2.321, 3.226, 9.815], [6.946, 0.243, 7.432], [10.016, 2.528, 13.192], [9.813, 8.8, 24.066], [2.809, 2.302, 22.497], [8.058, 4.706, 24.492], [8.062, 0.892, 22.977], [9.808, 2.305, 22.494], [4.56, 0.892, 22.98], [4.462, 3.242, 17.677], [7.435, 3.303, 20.185], [2.81, 7.55, 22.48], [1.061, 9.944, 24.498], [6.532, 6.727, 18.726], [8.064, 9.949, 24.498], [9.812, 5.023, 22.678], [6.312, 8.801, 24.07], [6.31, 10.277, 22.688], [1.063, 6.138, 22.96], [1.803, 6.276, 15.511], [6.275, 4.17, 17.872], [4.558, 9.948, 24.503], [7.911, 5.848, 20.821], [9.816, 7.551, 22.478], [2.812, 3.556, 24.078], [6.311, 3.559, 24.073], [8.059, 2.263, 24.449], [2.577, 2.538, 20.387], [9.81, 3.557, 24.076], [9.813, 10.277, 22.682], [2.236, 7.024, 17.988], [6.177, 1.702, 20.391], [7.865, 2.66, 17.972], [4.562, 2.261, 24.454], [2.68, 2.281, 18.356], [6.483, 7.864, 20.42], [1.061, 0.891, 22.976], [9.64, 4.525, 20.344], [0.15, 6.145, 20.086], [1.061, 7.502, 24.436], [9.543, 10.28, 19.942], [1.062, 4.7, 24.494], [7.765, 7.125, 17.145], [2.631, 10.282, 16.008], [5.037, 6.218, 20.821], [6.311, 5.024, 22.672], [8.064, 7.508, 24.431], [6.306, 2.303, 22.493], [2.813, 5.021, 22.68], [2.994, 9.629, 20.499], [8.062, 6.141, 22.958], [4.593, 2.369, 15.977], [4.563, 4.705, 24.494], [4.644, 3.438, 19.952], [2.811, 8.799, 24.068], [4.916, 8.948, 20.362], [1.708, 0.449, 17.565], [1.057, 2.258, 24.451], [0.715, 1.655, 16.392], [6.052, 1.537, 18.416], [7.975, 2.209, 16.128], [6.313, 7.554, 22.479], [7.233, 8.838, 16.403], [0.98, 3.641, 20.399], [1.431, 0.857, 20.704], [1.149, 8.793, 20.349], [9.213, 4.143, 18.452], [4.565, 7.507, 24.431], [7.914, 0.72, 20.898], [6.206, 4.937, 19.843], [2.811, 10.275, 22.684], [7.625, 6.009, 15.56], [4.294, 0.979, 20.9], [4.562, 6.14, 22.959], [0.57, 7.607, 18.795], [9.205, 0.082, 16.094], [6.03, 7.585, 14.112], [6.558, 3.689, 14.574], [2.6, 1.937, 14.422], [8.134, 7.305, 12.871], [3.491, 4.906, 17.095], [2.508, 8.474, 14.475], [0.722, 4.068, 16.908], [9.91, 6.33, 14.413], [9.721, 7.08, 17.36], [4.126, 7.435, 16.076], [9.033, 1.114, 18.586], [3.215, 10.101, 18.66], [0.188, 9.672, 18.139], [5.013, 10.127, 16.78], [8.307, 8.767, 19.789]]}, "structure_after_r2SCAN": {"cell_angstrom": [10.5, 10.5, 30.0], "elements": "O O Si O Si O Si O O O O Si O Si O O Si O O O O O O Si O O O O Si O O O Si Si Si O O Si O O Si O Si O O Si Si O O Si O Si Si O Si Si O O O O O O O O O O O Si O O Si Si Hf O O Hf O Hf Hf O O O O O O Hf O Hf O O O O O Hf Hf O Hf Hf O O Hf Hf O O Hf Hf Hf O O Hf O Hf O O O O O O Hf Hf O O O Hf O Hf O O O O O O O O O O O O Hf O O O Hf Hf Sr Ba Ba Ba O O Sr Ba Sr O O O O O Sr O", "tags": "1110001100010010101011111100111101111010010011000101000010111001101101012222221122122222112122221221112112112121112222121212112111211111211211211111111111111111", "positions_angstrom": [[10.012, 0.844, 13.501], [4.115, 7.234, 11.889], [0.997, 5.832, 10.905], [10.055, 2.446, 9.293], [4.059, 4.326, 6.343], [10.076, 6.903, 8.135], [2.396, 0.171, 11.237], [5.439, 9.438, 11.798], [9.13, 8.247, 6.256], [6.52, 6.773, 8.098], [8.006, 0.011, 6.188], [4.424, 8.513, 10.935], [5.602, 4.932, 6.277], [1.937, 6.441, 6.035], [1.378, 7.176, 10.032], [5.473, 0.71, 6.926], [7.581, 1.939, 11.482], [7.048, 4.171, 8.33], [4.701, 4.993, 13.072], [9.766, 10.467, 8.041], [8.513, 0.907, 10.635], [5.29, 7.989, 9.74], [3.687, 0.947, 11.98], [3.418, 2.957, 8.714], [5.072, 5.065, 10.429], [10.255, 6.554, 11.778], [3.003, 5.303, 5.497], [2.064, 6.485, 7.66], [-0.017, 9.841, 12.986], [8.427, 2.681, 12.67], [2.43, 5.414, 11.622], [-0.032, 8.868, 14.262], [3.913, 1.186, 6.77], [8.977, 7.675, 11.592], [6.021, 3.914, 9.649], [4.819, 10.338, 14.127], [1.59, 10.044, 12.572], [9.46, 9.825, 6.551], [6.994, 3.224, 10.722], [7.665, 1.368, 8.383], [1.809, 9.397, 6.292], [8.029, 7.744, 10.213], [6.841, 5.403, 7.274], [6.835, 9.361, 8.302], [9.694, 9.159, 11.736], [0.803, 2.822, 10.332], [6.793, 7.977, 9.157], [0.389, 10.054, 5.767], [3.007, 0.001, 6.06], [5.082, 0.288, 12.627], [3.948, 2.685, 6.051], [4.087, 5.546, 11.719], [1.074, 7.456, 8.496], [0.328, 6.162, 5.73], [9.141, 1.09, 9.057], [9.542, 6.713, 6.608], [1.382, 1.039, 10.406], [3.537, 4.511, 7.824], [4.946, 2.785, 9.213], [6.338, 1.29, 12.346], [0.363, 4.519, 10.28], [3.166, 1.264, 8.215], [1.465, 8.93, 7.855], [0.556, 2.707, 11.986], [3.114, 9.375, 10.548], [2.218, 7.992, 5.53], [10.302, 3.536, 14.329], [2.886, 6.297, 16.541], [8.254, 5.712, 6.495], [2.331, 3.218, 9.822], [6.946, 0.243, 7.432], [9.968, 2.507, 13.163], [9.66, 8.625, 23.952], [2.657, 2.127, 22.383], [7.906, 4.531, 24.379], [7.909, 0.717, 22.864], [9.655, 2.13, 22.38], [4.408, 0.717, 22.867], [4.315, 3.098, 17.584], [7.276, 3.128, 20.077], [2.657, 7.375, 22.367], [0.908, 9.769, 24.384], [6.377, 6.559, 18.628], [7.912, 9.774, 24.385], [9.659, 4.848, 22.564], [6.159, 8.626, 23.956], [6.157, 10.102, 22.575], [0.91, 5.963, 22.847], [1.684, 6.176, 15.429], [6.13, 4.014, 17.772], [4.405, 9.773, 24.39], [7.762, 5.684, 20.718], [9.664, 7.376, 22.364], [2.659, 3.381, 23.965], [6.158, 3.384, 23.96], [7.906, 2.088, 24.336], [2.438, 2.396, 20.282], [9.657, 3.382, 23.962], [9.66, 10.102, 22.568], [2.148, 6.885, 17.907], [6.033, 1.522, 20.281], [7.71, 2.513, 17.858], [4.41, 2.086, 24.34], [2.535, 2.134, 18.248], [6.319, 7.697, 20.31], [0.909, 0.716, 22.862], [9.485, 4.385, 20.235], [-0.008, 5.988, 19.917], [0.908, 7.327, 24.323], [9.379, 10.098, 19.8], [0.909, 4.525, 24.38], [7.645, 7.003, 17.087], [2.516, 10.162, 15.89], [4.88, 6.053, 20.715], [6.158, 4.849, 22.559], [7.911, 7.333, 24.318], [6.154, 2.128, 22.38], [2.66, 4.846, 22.566], [2.842, 9.483, 20.38], [7.909, 5.966, 22.845], [4.463, 2.237, 15.892], [4.41, 4.53, 24.381], [4.482, 3.284, 19.856], [2.658, 8.624, 23.955], [4.775, 8.802, 20.26], [1.579, 0.3, 17.447], [0.904, 2.082, 24.337], [0.563, 1.522, 16.323], [5.895, 1.39, 18.308], [7.822, 2.07, 16.016], [6.16, 7.378, 22.366], [7.128, 8.708, 16.334], [0.83, 3.489, 20.306], [1.303, 0.706, 20.596], [0.985, 8.65, 20.225], [9.059, 3.983, 18.349], [4.412, 7.332, 24.318], [7.757, 0.525, 20.784], [6.05, 4.772, 19.746], [2.658, 10.1, 22.571], [7.498, 5.907, 15.501], [4.141, 0.818, 20.789], [4.409, 5.964, 22.845], [0.463, 7.465, 18.66], [9.072, -0.043, 15.984], [5.949, 7.5, 14.043], [6.431, 3.607, 14.515], [2.457, 1.816, 14.363], [8.111, 7.299, 12.86], [3.359, 4.765, 16.98], [2.416, 8.331, 14.369], [0.615, 3.944, 16.862], [9.811, 6.272, 14.415], [9.613, 6.946, 17.222], [4.02, 7.3, 15.977], [8.844, 0.941, 18.467], [3.08, 9.962, 18.552], [0.048, 9.526, 18.012], [4.914, 10.047, 16.676], [8.142, 8.592, 19.618]]}, "run_times": ["melt and quench of 2 cells with the learned potential PET-MAD, 64 runs (160 atoms): 2,020 to 5,320 s each on 4 vCPUs (AMD EPYC, Intel Xeon).", "r²SCAN relaxation, 127 runs (160 atoms): 115 to 1,219 s each on 16 vCPUs (AMD EPYC, Intel Xeon).", "HSE06 single point, 4 runs (160 atoms): 393 to 486 s each on 16 vCPUs (AMD EPYC)."]}